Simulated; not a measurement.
{"fragment": "Nb(CH3)", "formula": "NbCH3", "face": "NbSi₂(10-12)", "about": "Part of a network of reactions for the thermal atomic layer deposition of NbSi2 on itself. The slab was cut from the crystal at rev-vdW-DF2's lattice (a = 4.810, c = 6.607 Å), and is 7.6 Å thick, with its lowest 52% of atoms held and Si outermost. In rev-vdW-DF2 it had the lowest surface energy, by only 1 to 3%, of 24 endings of 6 low-index faces that aren't polar, each in its smallest cell, at chemical potentials midway between those of the film's equilibria with its two neighbouring solids. In rev-vdW-DF2's tests of this slab with Cl, CO and an adatom, a finer k-mesh than the energies' moved an energy of adsorption by up to 0.006 eV (0.5%), a wider cell (where the site was the same) by 0.01 eV (1.0%), and more held layers by 0.03 eV (2.5%), where the percentages are of those energies' mean size.", "method": "Plane-wave PAW DFT. rev-vdW-DF2 made the structures and vibrations, from starts that learned potentials proposed, and r²SCAN+rVV10, optB88-vdW and RPBE are single points on those structures. optB88-vdW is close kin to rev-vdW-DF2, so their agreement shows little, and RPBE has no dispersion, so it binds large fragments too weakly. A star marks what is adsorbed. Each fragment is alone in its cell on a clean face, where a film that grows is crowded and rough. Energies are electronic, with no zero-point energy unless they say so. The slab is Nb27Si60, with its lowest 45 atoms held, in a cell of 1.53 nm² by 25 Å, with a dipole correction. Its k-mesh is 2×2 shifted for structures and 3×3 shifted for energies, which are extrapolated from a Gaussian smearing of 0.2 eV. Each energy had a search for lower electronic states. rev-vdW-DF2's also tested for a magnet, and the other methods have spin only where it found one. Free molecules and solids were relaxed in rev-vdW-DF2 too, in cells and meshes of their own, and each method has one cutoff for them and the slab. Atoms count as bonded within 1.22 times the sum of their covalent radii plus 0.1 Å, and hollows of different stacking aren't told apart. Wavenumbers are with the slab held still, so by the reduced mass the stretch of a bond to one of its atoms is too low, by up to about half where that atom is much the lighter.", "search": "The learned potential PET-MAD relaxed 40 starts, which were made by docking it at random sites. It then tried 16 changes to the lowest. Another learned potential relaxed 96 more starts. DFT relaxed 5 of the proposed structures.", "known_errors": ["Against 9 binding energies of H, O and small molecules on Ru, Rh and Ir, derived from measurements, the mean absolute error was 0.33 eV (29% of the mean size) in rev-vdW-DF2, 0.49 (43%) in r²SCAN+rVV10, 0.33 (29%) in optB88-vdW and 0.29 (25%) in RPBE. In rev-vdW-DF2, all of them were too strong. RPBE's error is mostly that of NH₃ and two alkanes, which it binds too weakly or not at all. In rev-vdW-DF2, 7 differences between them of over 0.2 eV (0.61 on average) were 25% off, and 100% had the right sign. So rev-vdW-DF2 missed our pass mark (0.2 eV and 25%, with differences under 50% off and 85% right in sign). Trends between faces are barely tested. No measured case had a halogen, a precursor or a large ligand, or was on Mo or a compound.", "In all 26 whole reactions that were checked against tabulated enthalpies (of metal halides, carbonyls and RuO₄), all four methods put the way from the gaseous precursor to the film too far uphill, by a mean 1.6 to 1.9 eV a molecule (47% to 57% of the mean size). Their spread doesn't show this error, and how it's shared among the steps is unknown.", "A random 75 early fragments were searched again, about three times as hard and from another seed. In rev-vdW-DF2 that found a state over 0.1 eV lower (3% of a mean formation energy) in 6 of them, by at most 0.8 eV. The larger ones among them had had about 50 to 65 starts on PET-MAD, where later ones have 112."], "first_starts_that_became_something_else_on_PET-MAD": {"Nb* + CH3*": 5}, "formation_energy_eV": {"reaction": "Nb(solid) + CH4(g) → Nb(CH3)* + 0.5 H2(g)", "rev-vdW-DF2": 0.32, "r²SCAN+rVV10": 0.13, "optB88-vdW": 0.33, "RPBE": 0.34, "range": "0.21 eV, 75% of their mean size (0.20 eV without RPBE)", "signs": "agree"}, "in_rev-vdW-DF2": {"bonded": "Nb to 2 Nb and 5 Si", "bonds_to_the_slab_Å": {"Nb1–Si(s)": [2.56, 2.6, 2.65, 2.67, 2.78], "Nb1–Nb(s)": [3.21, 3.21]}, "own_bonds_Å": {"Nb1–C2": 2.17, "C2–H3": 1.1, "C2–H4": 1.11, "C2–H5": 1.1}, "bader_charge_e": 0.64, "bader_charges_e": {"Nb1": 1.08, "C2": -0.48, "H3": 0.01, "H4": 0.01, "H5": 0.02}, "work_function_eV": {"clean": 4.98, "with_it": 4.83}, "d_band_centre_of_the_bonded_atoms_when_clean_eV": 0.64, "largest_move_of_a_slab_atom_Å": 0.3, "wavenumbers_cm-1": "58 64 115 139 177 193 338 383 485 1078 1344 1354 2893 2968 2997", "poses_and_their_eV_above_it_on_the_structures_mesh": [["Nb to 2 Nb and 5 Si", 0.0], ["Nb to 3 Nb and 5 Si; C to 1 Nb", 0.09], ["Nb to 2 Nb and 5 Si; C to 1 Si", 0.15], ["Nb to 2 Nb and 5 Si; C to 1 Nb", 0.31], ["Nb to 3 Nb and 3 Si; C to 1 Nb", 0.43]], "structure_Å": "Nb1 0.00 0.00 0.95; C2 0.39 -0.24 3.08; H3 1.09 -1.07 3.25; H4 -0.58 -0.50 3.54; H5 0.79 0.67 3.56; Si(s) -0.23 0.16 -1.63; Nb(s) -2.63 -0.80 -0.70; Nb(s) 0.55 2.68 -0.72; Si(s) 1.60 -1.39 -0.67; Si(s) -0.81 -2.48 0.00; Si(s) 2.30 0.92 0.01; Si(s) -1.83 1.58 0.10"}, "run_times": ["a search for a fragment's poses with the learned potential PET-MAD (92 atoms): 225 s on 16 vCPUs (AMD EPYC).", "relaxations with a learned potential, and not DFT (92 atoms): 16 s on one shared H100.", "rev-vdW-DF2 relaxation of a slab, 6 runs (87 to 92 atoms): 33 to 307 s each on 16 vCPUs (AMD EPYC, Intel Xeon).", "rev-vdW-DF2 single point on a slab, with a search for lower electronic states, 4 runs (87 to 92 atoms): 16 to 416 s each on 16 vCPUs (AMD EPYC, Intel Xeon).", "r²SCAN+rVV10 single point on a slab, with a search for lower electronic states, 2 runs (87 to 92 atoms): 89 to 369 s each on 16 vCPUs (AMD EPYC, Intel Xeon).", "optB88-vdW single point on a slab, with a search for lower electronic states, 2 runs (87 to 92 atoms): 48 to 144 s each on 16 vCPUs (AMD EPYC, Intel Xeon).", "RPBE single point on a slab, with a search for lower electronic states, 2 runs (87 to 92 atoms): 24 to 41 s each on 16 vCPUs (AMD EPYC).", "rev-vdW-DF2 force constants of an adsorbate by finite differences in the DFT code (92 atoms): 383 s on 16 vCPUs (AMD EPYC)."]}